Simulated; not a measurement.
{"formula": "Sr2MgPt3Al4", "space_group": "P-4m2", "property": "plasma frequency and Fermi velocity", "method": {"name": "r²SCAN", "program": "The DFT code and BoltzTraP2 26.3.1", "known_error": "In our tests on 28 metals, its plasma frequencies missed the measured ones by 13% in the median and were mostly too high, most of all in the magnets Fe and FeSn, at 1.7 and 2.6 times the measured."}, "notes": ["BoltzTraP2 interpolated the bands from 654 irreducible k-points. The sums over the Fermi surface are at 300 K, without spin–orbit coupling. The plasma frequency is Drude's, unscreened. All electrons are taken to have one mean free path λ, which isn't calculated. Correlations that make electrons heavier are left out."], "structure": {"cell": {"a": 4.313, "c": 11.017}, "sites": [["Sr", "2g", 0, 0.5, 0.258], ["Mg", "1a", 0, 0, 0], ["Pt", "1b", 0.5, 0.5, 0], ["Pt", "2g", 0, 0.5, 0.624], ["Al", "1c", 0.5, 0.5, 0.5], ["Al", "1d", 0, 0, 0.5], ["Al", "2g", 0, 0.5, 0.8572]], "relaxed_in": "r²SCAN", "starting_structure": "a calculated one from the Alexandria database"}, "values": {"plasma_frequency_eV": 4.63, "rms_fermi_velocity_1e5_m_per_s": 5.41, "resistivity_times_mean_free_path_1e-16_ohm_m2": 12.9, "lowest_plasma_frequency_eV": 3.06, "highest_plasma_frequency_eV": 5.24, "resistivity_times_mean_free_path_along_best_axis_1e-16_ohm_m2": 9.99, "resistivity_times_mean_free_path_along_worst_axis_1e-16_ohm_m2": 30.5}, "ground_state": {"method": "r²SCAN", "program": "dft", "energy_above_hull_meV_per_atom": 88, "magnetic_order": "none"}, "notes_on_the_results": {"notes": ["The plasma frequency is 5.24 eV in the ab plane and 3.06 along c, with a root mean square of 4.63. On their own k-mesh, these sums have 0.57 states per eV and atom at the Fermi level.", "The resistivity times λ is 9.99 × 10⁻¹⁶ Ω m² in the ab plane and 30.5 along c, with a harmonic mean of 12.9."]}, "run_times": {"this_property": ["r²SCAN single point with band energies (10 atoms, 256 k-points, bands at 50 k-points): 23 s on 4 vCPUs (Intel Xeon).", "r²SCAN single point with band energies, 6 runs (10 atoms, 256 k-points): from 12 s (bands at 105 k-points) to 31 s (bands at 320 k-points) on 16 vCPUs (AMD EPYC), summing to 1.9 min.", "BoltzTraP2, band interpolation and Boltzmann transport, 4 runs (10 atoms): from 4 s (9 bands, 50 irreducible k-points) to 7 s (10 bands, 654 irreducible k-points) on 4 vCPUs (Intel Xeon), summing to 22 s.", "Together these used 34 vCPU-minutes."]}}